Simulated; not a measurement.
{"formula": "Cd2Si2AsP3", "space_group": "C2", "property": "point defect", "of": {"defect": "In on Cd's site"}, "method": {"name": "r²SCAN supercell at one k-point, searched from several starting structures in PBEsol, corrected for its size, and set against HSE06's band edges", "program": "VASP 6.6.1, with our DFT code for the band edges and the permittivity, and pydefect 0.10.1 for the correction", "known_error": "Twenty donors' levels were 0.15 eV from measured ones on average, but the seven deeper than 0.1 eV were 0.4 off and the worst 1.4; formation energies were 0.5 eV off for Schottky and Frenkel pairs, nearly all in halides, and a like calculation of neutral oxygen vacancies was 0.8 eV off."}, "notes": ["Charges from +1 to −1 were calculated, in a supercell of 48 atoms whose images lie 10.5 Å apart. There, at one mean-value k-point, away from Γ, VASP relaxed eleven defect structures with PBEsol, and then, with r²SCAN, the best at each charge that the defect held. A relaxation stops, often at its first step in the second functional, once it is predicted to gain under 4 meV more in the first or 8 meV in the second, and that gain is counted. One that runs out of steps may have up to 50 meV left. The size correction (after Kumagai and Oba) uses a static permittivity of 12.1 to 12.8 by axis.", "Only the nearest neighbours are listed, so longer bonds may be left out.", "The remaining notes are on the crystal's structure and ground state.", "The gap in r²SCAN is typically 20 to 30% too narrow, by our tests."], "structure": {"cell": {"a": 12.007, "b": 5.73, "c": 5.77, "beta": 118.15}, "sites": [["Cd", "4c", 0.1289, 0, 0.8713], ["Si", "4c", 0.1271, 0.4871, 0.3822], ["As", "2a", 0, 0.7016, 0], ["P", "2b", 0, 0.2861, 0.5], ["P", "4c", 0.2497, 0.2394, 0.2969]], "relaxed_in": "r²SCAN", "starting_structure": "a calculated one from the Open Quantum Materials Database"}, "values": {"host_band_gap_eV": 1.91, "stable_charges": [1, 0], "transition_levels": [{"charges": "+1/0", "above_valence_band_eV": 1.88, "below_conduction_band_eV": 0.03, "kind": "shallow donor"}], "formation_energy_with_fermi_level_at_valence_band_top_eV": {"+1": -0.63, "0": 1.25, "-1": 3.59}, "formation_energy_with_fermi_level_in_mid_gap_eV": 0.32, "growth_for_these_energies": {"favours_the_defect": "most", "chemical_potentials_from_elements_at_0_K_eV": {"In": -0.53, "Cd": -0.32}, "in_equilibrium_with": ["solid CdSiAs₂ from the Materials Project", "solid InAs from the Materials Project", "solid SiAs (structure by analogy)"]}}, "ground_state": {"method": "r²SCAN", "program": "our DFT code", "energy_above_hull_meV_per_atom": 3, "magnetic_order": "none"}, "notes_on_the_results": {"notes": ["Aligned by the mean electrostatic potential, HSE06's valence-band top lies 0.27 eV below r²SCAN's, and its conduction-band bottom 0.10 eV above r²SCAN's, whose gap is 1.53 eV with the supercell's settings. Unless it is said below, a deep level stays put while those edges move, so its depth changes by that edge's shift.", "The level (+1/0) is shallow: no deeper state of its electron was found by a search that began in PBEsol, and a hydrogen-like model with a calculated band mass of 0.36 free-electron masses binds it by roughly 0.031 eV. No negative state was found to be stable in the gap (though the crossing (+1/−1) lies only 0.20 eV inside the conduction band).", "At a charge of +1, it has 3 P at 2.56 Å and 1 As at 2.62 Å, where Cd had 3 P at 2.57 Å and 1 As at 2.64 Å.", "At a charge of −1 it or the atoms near it can rearrange, but the best such structure that was found misses being stable by 0.43 eV where it comes nearest: it has 3 P at 2.58 to 2.64 Å, 1 As at 3.12 Å and 1 Cd at 3.15 Å, where Cd had 3 P at 2.57 Å and 1 As at 2.64 Å, and lies 0.8 Å off the site.", "These energies put the crystal 3 meV per atom above its competing phases of other formulas, which is within the functional's error, so it is taken as level with them, which narrows the chemical potentials' range or fixes them.", "With the Fermi level less than 0.63 eV above the valence-band top its energy is below zero, so it would form until it had pushed the Fermi level back."]}, "run_times": {"this_property": ["Our DFT code, r²SCAN single point (8 atoms, 60 k-points): 8 s on 4 vCPUs (AMD EPYC).", "Our DFT code, HSE06 single point with band energies (8 atoms, 60 k-points, bands at 5 k-points): 96 s on 16 vCPUs (AMD EPYC).", "Our DFT code, r²SCAN single point with band energies (8 atoms, 5×5×5 k-mesh, bands at 4 k-points): 11 s on 4 vCPUs (AMD EPYC).", "Our DFT code, r²SCAN DFPT Γ-point phonons, permittivity and Born charges with their ground state (8 atoms, 96 k-points, further k-points of its own for the field's response): 45 s on 16 vCPUs (AMD EPYC).", "pydefect, finite-size charge corrections, 10 runs: 1 to 2 s each on 4 vCPUs, summing to 19 s.", "Its runs, timed or not, include those on the perfect crystal, and any on an element, but not those behind its hull of competing phases."]}}